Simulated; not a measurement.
{"formula": "RbI", "space_group": "Fm-3m", "property": "the elastic constants, and the bulk, shear and Young's moduli", "method": {"name": "small strains, starting from the crystal as relaxed in revPBE", "program": "our DFT code", "run_in": "revPBE", "as_run": ["Our DFT code strained the relaxed crystal, in revPBE."], "in_general": "The cell is strained slightly along each independent direction, its atoms are relaxed, and the elastic constants are read from the stresses, in the ground state's own method and magnetic order. The moduli are Hill's means for a dense polycrystal at 0 K. They say how a perfect crystal gives at first, and nothing of when it yields or breaks. Our DFT code, VASP or ABINIT gives the forces and stresses, and our own scripts fit the constants to them. Outside our DFT code they also relax the atoms, and they correct VASP's stress for its cutoff."}, "notes": ["Our DFT code strained the relaxed crystal, in revPBE."], "structure": {"cell": {"a": 7.712}, "sites": [["Rb", "4a", 0, 0, 0], ["I", "4b", 0.5, 0.5, 0.5]], "relaxed_in": "revPBE", "starting_structure": "a measured one from the Crystallography Open Database"}, "values": {"bulk_modulus_in_GPa": 7, "shear_modulus_in_GPa": 4, "Young's_modulus_in_GPa": 10}, "notes_on_the_results": {"notes": ["Elastic constants in GPa (atoms relaxed under strains of about 1%): C₁₁ = 15.3, C₁₂ = 3.1, C₄₄ = 3.1.", "A polycrystal, by Hill's mean: bulk modulus 7.2 GPa, shear modulus 4.1 GPa, Young's modulus 10.3 GPa, Poisson's ratio 0.26."]}, "run_times": {"this_calculation": ["Our DFT code, revPBE relaxation in a fixed cell for the elastic constants, 2 runs (2 atoms, 6×6×6 k-mesh, 1 step): 6 s each on 4 vCPUs (Intel Xeon)."]}}